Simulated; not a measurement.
{"formula": "AgHg2AsO4", "space_group": "Pbam", "property": "spin–orbit splittings at the band edges", "method": {"name": "r²SCAN with spin–orbit coupling", "program": "dft", "known_error": "In our tests on 11 semiconductors with no atom heavier than tellurium, r²SCAN's split-off energies were typically 5% under the measured ones (in Carrier and Wei, arXiv:cond-mat/0403409), while its gaps are usually too narrow, and its spin splittings have had only one test against measurement (Sakano et al., arXiv:1205.3005)."}, "notes": ["The bands, and so the gap, were made self-consistent with spin–orbit coupling, with no atom moved.", "The crystal has an inversion, which with time reversal keeps every level twofold, so no band's spins are split.", "Coordinates of k are in the reciprocal axes of the conventional cell.", "The remaining notes are on the crystal's structure and ground state.", "r²SCAN puts Cu's and Ag's filled d levels too high, so such a compound's gap is typically 0.8 to 1.5 eV too narrow, and can close."], "values": {"r²SCAN_gap_without_the_coupling_eV": 1.19, "r²SCAN_gap_with_the_coupling_eV": 1.21, "valence_top_at": "zone-boundary point k = (0, 0, 0.5)", "conduction_bottom_at": "zone-boundary point k = (0, 0, 0.5)", "valence_spin_splitting_meV": 0, "valence_spin_splitting_coefficient_α_eV_Å": 0, "conduction_spin_splitting_meV": 0, "conduction_spin_splitting_coefficient_α_eV_Å": 0}, "structure": {"cell": {"a": 8.778, "b": 9.621, "c": 6.3}, "sites": [["Ag", "4g", 0.0296, 0.1445, 0], ["Hg", "8i", 0.2414, 0.969, 0.2099], ["As", "4h", 0.0366, 0.7124, 0.5], ["O", "4h", 0.119, 0.8718, 0.5], ["O", "4h", 0.1722, 0.5847, 0.5], ["O", "8i", 0.0617, 0.3029, 0.2706]], "relaxed_in": "r²SCAN", "starting_structure": "a measured one from the Crystallography Open Database"}, "ground_state": {"method": "r²SCAN", "program": "dft", "energy_above_hull_meV_per_atom": 0, "magnetic_order": "none"}, "notes_on_the_results": {"notes": ["Without the coupling, neither edge is a threefold level that lies clear of the other bands, so no split-off energy is given."]}, "run_times": {"this_property": ["r²SCAN+SOC single point with band energies (32 atoms, 24 k-points, with a search for the band edges over many further k-points): 33 s on 16 vCPUs (AMD EPYC)."]}}